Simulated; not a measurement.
{"formula": "AlN", "space_group": "P6_3mc", "property": "point defect", "of": {"defect": "interstitial Al"}, "method": {"name": "HSE06 supercell at one k-point, with the atoms relaxed from where r²SCAN left them after a search in PBEsol, and corrected for its size, with r²SCAN's changes of energy in a larger supercell of 156 atoms", "program": "VASP 6.6.1, with our DFT code for the band gap and the permittivities, and pydefect 0.10.1 for the correction", "known_error": "This sort of defect wasn't checked systematically, but donors' levels deeper than 0.1 eV were 0.3 eV from measured ones on average, and anion vacancies' 0.5 eV; those tests had no larger supercell and no relaxation in the hybrid."}, "notes": ["Charges from +3 to −3 were calculated, in a supercell of 64 atoms whose images lie 9.6 Å apart. There, at one mean-value k-point, away from Γ, VASP relaxed 14 defect structures with PBEsol, and then, with r²SCAN, the best at each charge that the defect held. A relaxation stops, often at its first step in the second functional, once it is predicted to gain under 4 meV more in the first or 8 meV in the second, and that gain is counted. One that runs out of steps may have up to 50 meV left. The size correction (after Kumagai and Oba) uses a static permittivity of 7.7 to 9.1 by axis.", "Each charge's spin was chosen in PBEsol, at a k-point that splits degenerate levels, so a higher one may be the true one. Only the nearest neighbours are listed, so longer bonds may be left out.", "The remaining notes are on the crystal's structure and ground state.", "The gap in r²SCAN is typically 20 to 30% too narrow, by our tests."], "caution": "Some of these results are doubtful; see the notes after them.", "structure": {"cell": {"a": 3.107, "c": 4.979}, "sites": [["Al", "2b", "1/3", "2/3", 0], ["N", "2b", "1/3", "2/3", 0.3816]], "relaxed_in": "r²SCAN", "starting_structure": "a measured one from the Crystallography Open Database"}, "values": {"host_band_gap_eV": 5.6, "stable_charges": null, "transition_levels": [{"charges": "+3/+1", "above_valence_band_eV": 3.67, "below_conduction_band_eV": 1.93}, {"charges": "+1/-1", "above_valence_band_eV": null, "below_conduction_band_eV": null}]}, "ground_state": {"method": "r²SCAN", "program": "our DFT code", "energy_above_hull_meV_per_atom": 0, "magnetic_order": "none"}, "notes_on_the_results": {"notes": ["VASP then relaxed the perfect cell and seven of the defect's structures in HSE06, on the same lattice. The perfect cell's atoms hardly moved. The valence-band top is the perfect cell's highest level, moved by r²SCAN's step from its k-point to the true top, and the gap of 5.6 eV is HSE06's by our DFT code.", "The study in r²SCAN has these doubts. The closed shell at a charge of −1 came out unstable beside a stable open one, from whose structure it wasn't started. So a lower form or spin of it may have been missed, and its energy and levels aren't settled. The hybrid started only from its structures, so a level beside a charge of −1 isn't settled here either.", "With r²SCAN, VASP also relaxed the states that are stable or nearly so in a larger supercell, of 156 atoms whose images lie 12.3 Å apart, and corrected them likewise. That changed their energies by −0.20 eV at +3, −0.20 eV at +2, −0.11 eV at +1, +0.03 eV at 0, −0.12 eV at −1 and −0.13 eV at −2. HSE06 wasn't run in that cell, and its energies at those charges are given the same changes. A still larger cell might move a level by up to as much again, either way.", "As the Fermi level rises through the gap, the defect's charge seems to go from +3 to +1, then −1. (+3/+1) lies 3.67 eV above the valence-band top and 1.93 eV below the conduction-band bottom. It takes more than one electron at once, but there the charge +2 lies 0.08 eV higher, so near that a negative U isn't shown. (+1/−1) isn't settled, and came out 4.93 eV above the valence-band top and 0.67 eV below the conduction-band bottom. It takes more than one electron at once, but there the charge 0 lies 0.01 eV higher, so near that a negative U isn't shown.", "Counting from the valence-band top, the study from r²SCAN's energies, in the same gap, has (+3/+2) at 3.74 eV; (+2/+1) at 3.74 eV; (+1/0) at 5.06 eV; (0/−2) at 5.51 eV. Not all of that study's levels are settled.", "At a charge of +3, it has 6 N at 1.91 to 2.25 Å and 2 Al at 2.32 Å. At a charge of +1, it has 3 N at 1.85 Å. At a charge of −1, it has 3 N at 1.88 to 2.12 Å and 1 Al at 2.22 Å, and one N atom has moved 1.0 Å off its site.", "At a charge of −3 it can rearrange, but the best such structure that was found misses being stable by 0.65 eV where it comes nearest: it has 3 N at 1.96 to 2.11 Å and 2 Al at 2.28 to 2.38 Å, and one Al atom has moved 0.8 Å away from it.", "The defect's own relaxation in HSE06 gained 0.00 eV at +3, 0.01 eV at +2, 0.00 eV at +1, 0.01 eV at 0, 1.45 eV at −1, 0.01 eV at −2 and 0.01 eV at −3.", "The following capture's numbers are only for information, and aren't settled, since one of its two states isn't counted as stable. At a charge of +1 the defect can capture a hole from the valence-band top, which frees 3.59 eV. The atoms then move, by 2.3 amu^½ Å in mass-weighted distance, and give 1.17 eV to phonons, so the emission peaks at 2.42 eV. Of that relaxation, 0.26 eV is the correction for the cell's size, mostly for the ions' polarisation beyond it. The motion and its forces are only those within the cell. By the forces that set off that motion, the phonons' mean energy is 74 meV, and so the Huang–Rhys factor is 16. That makes the band 0.69 eV wide at half its height in the cold, and 0.74 eV at 300 K. The two states' parabolas cross 1.3 eV up, which is the classical barrier to capture without light. Any error in HSE06's gap passes into these energies. This capture is at the level (+2/+1), 3.59 eV above the valence-band top and 2.01 eV below the conduction-band bottom. That isn't among the levels above, since the state at a charge of +2 misses being stable by 0.08 eV where it comes nearest. In that state, with one unpaired electron and 41% of the atoms' spin on one Al, it has 3 N at 1.83 Å.", "HSE06 often makes so wide a gap too narrow, by a few tenths of an eV or, in the widest, by over 2 eV, so levels may lie further from one edge or both than is given, and one just inside the true gap may be missed.", "The remaining notes are on the crystal's structure and ground state.", "Only estimates put some other structures of this formula higher, so one may still be lower. They rest partly on a stored DFT result in our DFT code's r²SCAN, and partly on structures that a learned potential relaxed, and DFT didn't."]}, "run_times": {"this_property": ["Our DFT code, r²SCAN single point (4 atoms, 320 k-points): 4 s on 4 vCPUs (AMD EPYC).", "Our DFT code, HSE06 single point (4 atoms, 144 k-points): 3 s on 16 vCPUs (AMD EPYC).", "Our DFT code, r²SCAN single point with band energies (4 atoms, 600 k-points, bands at 4 k-points): 4 s on 4 vCPUs (AMD EPYC).", "Our DFT code, r²SCAN DFPT Γ-point phonons, permittivity and Born charges with their ground state (4 atoms, 320 k-points, 320-point k-mesh for the density and further k-points of its own for the field's response): 8 s on 4 vCPUs (Intel Xeon).", "pydefect, finite-size charge corrections, 31 runs: 2 to 3 s each on 4 vCPUs, summing to 70 s.", "Its runs, timed or not, include those on the perfect crystal, and the semilocal search for the defect's structures."]}}